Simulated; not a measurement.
{"formula": "CuNbO3", "space_group": "P-1", "property": "Bader charges", "method": {"name": "r²SCAN, with Bader's analysis of the density", "program": "our DFT code", "known_error": "In our tests on over 100 crystals, our DFT code's and VASP's mean charges of an element differed by 0.01 e in the median, and by about 0.3 e at most, in perchlorates, where our DFT code's match a calculation with all the electrons."}, "notes": ["A Bader charge is not an oxidation state: in a salt it's usually smaller, and in an alloy it also counts how the atoms share the space.", "Our own script averages the atoms' charges, and gives any maximum of the density on a bond between two like atoms of a non-metal or metalloid to those atoms.", "The remaining notes are on the crystal's structure and ground state.", "r²SCAN binds monovalent Cu in oxides too weakly against divalent Cu and the metal, by about 0.1 eV for each Cu atom in our test against measurement. So it makes Cu₂O unstable against CuO and Cu, though the real one is stable.", "r²SCAN puts Cu's and Ag's filled d levels too high, so such a compound's gap is typically 0.8 to 1.5 eV too narrow, and can close."], "caution": "The crystal's structure or ground state is in some doubt; see the notes after the results.", "structure": {"cell": {"a": 5.219, "b": 5.282, "c": 5.474, "alpha": 99.1, "beta": 104.48, "gamma": 116.24}, "sites": [["Cu", "2i", 0.2363, 0.2837, 0.0824], ["Nb", "2i", 0.1628, 0.8161, 0.4626], ["O", "2i", 0.0624, 0.4182, 0.3048], ["O", "2i", 0.2063, 0.1747, 0.7271], ["O", "2i", 0.4135, 0.0692, 0.2952]], "relaxed_in": "r²SCAN", "starting_structure": "a calculated one from the Alexandria database"}, "values": {"mean_charges_e": {"Cu": 0.83, "Nb": 2.77, "O": -1.2}, "mean_basin_volumes_Å3": {"Cu": 13.1, "Nb": 9.3, "O": 13.3}}, "ground_state": {"method": "r²SCAN", "program": "our DFT code", "energy_above_hull_meV_per_atom": 82, "magnetic_order": "none"}, "notes_on_the_results": {"notes": ["The remaining notes are on the crystal's structure and ground state.", "Another structure of this formula, a measured one (COD 1530352) in space group C2/m, lies 49 meV per atom below the crystal."]}, "run_times": {"this_property": ["Our DFT code, r²SCAN single point with Bader charges (10 atoms, 7×7×7 k-mesh): 10 s on 16 vCPUs (AMD EPYC)."]}}